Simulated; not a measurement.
{"formula": "Y2NiRh4B4", "space_group": "Fmmm", "property": "plasma frequency and Fermi velocity", "method": {"name": "r²SCAN", "program": "The DFT code and BoltzTraP2 26.3.1", "known_error": "In our tests on 28 metals, its plasma frequencies missed the measured ones by 13% in the median and were mostly too high, most of all in the magnets Fe and FeSn, at 1.7 and 2.6 times the measured."}, "notes": ["BoltzTraP2 interpolated the bands from 1679 irreducible k-points. The sums over the Fermi surface are at 300 K, without spin–orbit coupling. The plasma frequency is Drude's, unscreened. All electrons are taken to have one mean free path λ, which isn't calculated. Correlations that make electrons heavier are left out."], "values": {"plasma_frequency_eV": 3.24, "rms_fermi_velocity_1e5_m_per_s": 3.77, "resistivity_times_mean_free_path_1e-16_ohm_m2": 18.9, "lowest_plasma_frequency_eV": 2.71, "highest_plasma_frequency_eV": 3.67, "resistivity_times_mean_free_path_along_best_axis_1e-16_ohm_m2": 15.6, "resistivity_times_mean_free_path_along_worst_axis_1e-16_ohm_m2": 24.7}, "structure": {"cell": {"a": 5.415, "b": 9.361, "c": 11.251}, "sites": [["Y", "8i", 0, 0, 0.3585], ["Ni", "4a", 0, 0, 0], ["Rh", "8e", 0.25, 0.25, 0], ["Rh", "8f", 0.25, 0.25, 0.25], ["B", "16m", 0, 0.1479, 0.132]], "relaxed_in": "r²SCAN", "starting_structure": "a calculated one, made by putting other elements into a structure from the Materials Project or the Crystallography Open Database and relaxing it with the learned potential PET-OMat"}, "ground_state": {"method": "r²SCAN", "program": "dft", "energy_above_hull_meV_per_atom": 25, "magnetic_order": "none"}, "notes_on_the_results": {"notes": ["The plasma frequency is 3.67 eV along b, 3.28 along c and 2.71 along a, with a root mean square of 3.24. On their own k-mesh, these sums have 0.37 states per eV and atom at the Fermi level.", "The resistivity times λ is 15.6 × 10⁻¹⁶ Ω m² along b, 18.4 along c and 24.7 along a, with a harmonic mean of 18.9."]}, "run_times": {"this_property": ["r²SCAN single point with band energies, 8 runs (11 atoms, 360 k-points): from 9 s (bands at 251 k-points) to 25 s (bands at 840 k-points) on 16 vCPUs (AMD EPYC), summing to 2.1 min.", "BoltzTraP2, band interpolation and Boltzmann transport, 4 runs (11 atoms, 7 bands): from 4 s (96 irreducible k-points) to 17 s (1,679 irreducible k-points) on 4 vCPUs (AMD EPYC), summing to 30 s.", "Together these used 35 vCPU-minutes."]}}